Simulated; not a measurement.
{"formula": "PdAuBr4", "space_group": "P-1", "property": "Mössbauer parameters", "of": {"nucleus": "197Au"}, "method": {"name": "r²SCAN+rVV10", "program": "dft", "known_error": "Those of linear gold(I) were 11 to 38% too small, and those of square-planar gold(III) up to 1.9 mm/s off, most of all where the measured one is near zero. These runs use the DFT code's usual PAW data, as the ground state did."}, "notes": ["The hyperfine field rests on the calculated magnetic order, leaves out its orbital and dipolar parts, which can be as large, and isn't given as a value. It has hardly been tested at this nucleus, and may be several times off.", "Spin–orbit coupling is left out, which can move the gradients at and beside Au. In our tests it moved some heavy elements' by next to nothing, and Bi's in Bi₂Se₃ by over half.", "The gradients are those of the magnetic state, whose order, uneven filling of the orbitals or slight distortion can give a site a gradient or an asymmetry that the structure's symmetry forbids.", "The line was fitted to shifts from −1.47 to +2.45 mm/s, so one outside that range may be further off.", "The remaining notes are on the crystal's structure and ground state.", "r²SCAN+rVV10 can choose the wrong magnetic order, or give one to a crystal that really has none."], "caution": "The crystal's structure or ground state is in some doubt; see the notes after the results.", "values": {"sites": {"Au": {"isomer_shift_mm_per_s": null, "quadrupole_splitting_mm_per_s": 1.87, "Vzz_1e21_V_per_m2": 17.4, "asymmetry": 0.29, "Vzz_axis": "at 86° to its shortest bond (to Br)", "contact_hyperfine_field_T": null}}}, "structure": {"cell": {"a": 6.987, "b": 7.311, "c": 7.754, "alpha": 109.58, "beta": 100.97, "gamma": 109.78}, "sites": [["Pd", "2i", 0.0182, 0.2712, 0.0434], ["Au", "2i", 0.4183, 0.1479, 0.7742], ["Br", "2i", 0.1118, 0.7806, 0.6981], ["Br", "2i", 0.1768, 0.3417, 0.8044], ["Br", "2i", 0.3179, 0.0209, 0.2108], ["Br", "2i", 0.3401, 0.5632, 0.3138]], "relaxed_in": "r²SCAN+rVV10", "starting_structure": "a calculated one from the Alexandria database"}, "ground_state": {"method": "r²SCAN+rVV10", "program": "dft", "energy_above_hull_meV_per_atom": 50, "magnetic_order": "antiferromagnetic"}, "notes_on_the_results": {"notes": ["The parameters are for atoms at rest. Velocities are for the γ ray of 77.3 keV. The splitting has the sign of eQVzz, for the ground level's tabulated quadrupole moment Q of +547 mb (Stone, IAEA, INDC(NDS)-0833, 2021).", "At Au the isomer shift comes out as −1.61 mm/s.", "At Au the calculation gives a contact hyperfine field of size 73.6 T.", "By Löwdin's projections in the DFT code, Au's d orbitals hold 9.57 electrons, and dxy + dx²−y² − (dxz + dyz)/2 − dz² is −0.29, with z along the axis of Vzz. These counts move charge from anions to cations, so they compare only between sites with like neighbours, and to about 0.03 electron. A positive imbalance makes Vzz more positive, but uneven p orbitals, which aren't counted, often outweigh it.", "The isomer shift is against a source in Pt, from the density at the nucleus by a straight line that is fitted to the measured shifts of 12 sites. It misses those by nearly a fifth of their range, so the shift isn't given as a value.", "The remaining notes are on the crystal's structure and ground state.", "The crystal's relaxation began in space group C2/c with 12 atoms in the primitive cell, and didn't keep that symmetry.", "In r²SCAN+rVV10, a gap as narrow as this crystal's is often half the real one, or less."]}, "run_times": {"this_property": ["r²SCAN+rVV10 single point with electric field gradients (24 atoms, 144 k-points, spin-polarised): 2.0 min on 16 vCPUs (Intel Xeon).", "r²SCAN+rVV10 single point (24 atoms, 144 k-points, spin-polarised): 2.6 min on 16 vCPUs (Intel Xeon).", "Together these used 73 vCPU-minutes."]}}